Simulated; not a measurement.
{"material": "amorphous Hf₅₄Ti₂₂Ta₁₃Zr₁₁ oxide", "nominal_atomic_percent": {"Hf": 17.62, "O": 67.37, "Ta": 4.24, "Ti": 7.18, "Zr": 3.59}, "how_its_cells_were_made": "The learned potential PET-MAD-S 1.6 cooled 6 melts of about 101 atoms (starting temperature 4100 to 4400 K) at 90 to 97 K/ps, with its pressure corrected to DFT's, to 45% of their starting temperature, and then to 300 K in a few ps. VASP, in r²SCAN+rVV10 without spin, then relaxed each glass's atoms and volume at 0 K. Springs kept the hot anions from pairing. So fast a quench leaves more disorder than a real glass has, and the composition may really crystallise or unmix.", "cell": "Number 6 of 6. One cell's values scatter about the glass's.", "atoms_in_the_cell": {"Hf": 18, "O": 68, "Ta": 4, "Ti": 7, "Zr": 4}, "structure": {"method": "A learned potential's quench, last relaxed in r²SCAN+rVV10 by our DFT code.", "cubic_cell_side_angstrom": 10.709, "positions_angstrom": {"Hf": [[10.24, 1.92, 4.45], [10.01, 8.1, 8.98], [5.67, 9.64, 5.71], [8.08, 0.62, 9.52], [8.26, 7.89, 5.9], [1.79, 10.63, 10.38], [2.39, 5.49, 5.26], [5.04, 4.05, 1.84], [2.46, 6.03, 2.08], [4.54, 5.38, 7.66], [10.05, 5.93, 3.65], [0.02, 0.27, 7.26], [2.96, 8.35, 7.89], [5.47, 6.93, 3.32], [10.37, 3.01, 0.66], [0.58, 8.67, 5.37], [6.75, 7.51, 8.84], [5.29, 0.88, 0.57]], "O": [[8.73, 6.88, 2.24], [5.96, 8.73, 10.24], [1.62, 1.59, 7.84], [10.03, 4.71, 1.9], [8.64, 4.23, 10.63], [8.05, 4.12, 6.72], [1.21, 7.23, 8.36], [5.74, 2.1, 2.25], [8.25, 9.17, 9.5], [7.86, 9.87, 5.24], [8.42, 6.05, 4.99], [6.64, 8.49, 7.11], [3.27, 0.98, 2.97], [4.89, 2.99, 0.07], [10.38, 6.35, 10.1], [5.91, 0.14, 3.9], [6.33, 5.1, 3.24], [3.0, 4.78, 8.86], [5.87, 5.59, 6.05], [7.72, 6.81, 10.56], [3.34, 6.75, 6.63], [8.44, 1.51, 3.72], [3.62, 6.22, 3.83], [1.34, 9.86, 1.41], [0.15, 2.27, 2.55], [1.38, 9.3, 3.66], [3.69, 4.17, 6.15], [3.85, 1.44, 5.61], [3.27, 7.97, 2.11], [6.43, 7.91, 4.71], [1.53, 4.76, 3.46], [0.69, 7.05, 2.39], [2.96, 4.05, 1.35], [4.31, 9.81, 7.35], [4.03, 3.42, 3.53], [9.91, 4.47, 8.31], [1.01, 3.99, 10.2], [7.13, 0.07, 0.85], [8.91, 0.44, 7.82], [2.92, 9.0, 9.81], [3.53, 0.93, 9.9], [10.15, 2.22, 6.51], [6.36, 2.95, 4.93], [9.55, 1.45, 10.57], [8.91, 9.67, 2.45], [6.07, 8.2, 1.94], [4.67, 6.02, 1.33], [6.09, 0.73, 6.64], [1.27, 4.18, 6.54], [10.62, 0.06, 5.23], [8.57, 6.96, 7.9], [9.7, 8.07, 4.28], [4.59, 7.14, 8.83], [0.74, 6.61, 5.27], [9.97, 8.52, 0.49], [1.75, 9.49, 6.79], [1.64, 1.87, 0.57], [4.03, 9.21, 4.42], [6.38, 5.33, 8.67], [0.39, 9.98, 9.12], [1.63, 2.32, 4.76], [9.86, 4.01, 4.64], [4.02, 2.56, 8.02], [6.0, 0.64, 9.36], [7.54, 2.57, 8.92], [4.18, 10.04, 1.23], [2.37, 6.53, 0.08], [9.93, 8.82, 6.93]], "Ta": [[2.55, 2.59, 6.51], [8.03, 4.27, 8.72], [3.07, 9.73, 2.91], [5.1, 1.89, 4.18]], "Ti": [[1.4, 5.74, 9.52], [7.07, 4.7, 5.18], [9.14, 5.91, 0.72], [4.89, 0.84, 7.91], [7.79, 10.61, 3.61], [10.06, 3.98, 6.55], [10.61, 8.77, 2.15]], "Zr": [[2.98, 2.98, 9.98], [7.72, 8.72, 0.89], [2.14, 2.68, 2.74], [4.31, 7.98, 0.3]]}}, "density": {"method": "The volume that VASP's r²SCAN+rVV10 gave after the learned potential's quench.", "known_error": "It was 4% from the measured density (root mean square) in 45 oxide glasses and dense films.", "g_per_cm3": 7.74}, "thermal_conductivity": {"method": "Calculated by the harmonic theory of Allen and Feldman, in r²SCAN+rVV10 without spin, by our plane-wave PAW DFT code. That relaxed the cell's atoms again at its volume, to 0.003 eV/Å, and found its force constants by perturbation theory, at 500 eV and Γ. They were interpolated to 4×4×4 wavevectors, with the long-ranged forces of the Born charges. A mode's diffusivity sums its couplings to the others by the heat flux, and we gave that sum's delta function a Gaussian's standard deviation of 1.1 meV, which is four spacings of the lower half of the modes. The modes have Bose–Einstein statistics, and the structure is frozen at every temperature. Anharmonicity, the long free paths of sound waves, any electrons' heat and a film's interfaces are left out.", "known_error": "It usually reads low, and it failed its check on films. For about 55 bulk oxide glasses at room temperature, it gave a median 0.8 of the measured value, and 0.65 to 1.1 for eight in ten. About a quarter of those were measured as diffusivities, which we multiplied by our own heat capacities. For 19 oxide and nitride films the median was 0.8 too, but that range was 0.5 to 1.6, and it predicted the changes between one laboratory's films no better than assuming none. In–Zn and In–Ga–Zn oxides read 0.45 to 0.75, and no oxide of Hf or Zr could be checked. Other temperatures are nearly unchecked, and the cold values can be much lower still, as Si₃N₄'s was at 100 K.", "cautions": ["Some of these results are doubtful; see the notes after them."], "at_300_k_w_per_m_k": 0.866, "along_x_y_and_z_at_300_k_w_per_m_k": [0.824, 0.852, 0.922], "by_temperature_w_per_m_k": {"100 K": 0.422, "150 K": 0.586, "200 K": 0.71, "250 K": 0.8, "300 K": 0.866, "400 K": 0.949, "500 K": 0.996, "600 K": 1.02}, "notes_on_the_results": {"cautions": ["In this cell, some interpolated modes away from Γ are imaginary, and are left out."]}}, "dielectric_response": {"method": "Perturbation theory in r²SCAN+rVV10 by our DFT code, on a shifted 2×2×2 mesh, with the ions' part from the harmonic modes at Γ. One soft mode can dominate that part in a cell.", "known_error": "These weren't themselves checked against measurements. In 356 oxide cells both constants were a median 2% above those of a method in VASP, whose static constant erred by about 25% against measured oxides. That one was 1.6 to 1.8 times too high for five of nine films with much La or Zr, and only 0.4 to 0.6 of the four highest measured constants, those of Nb₂O₅, SrTa₂O₆, LaLuO₃ and a bismuth borate.", "electronic_dielectric_constant": 4.64, "static_dielectric_constant": 20.5, "mean_born_charges_e": {"Hf": 5.17, "O": -2.51, "Ta": 5.99, "Ti": 4.82, "Zr": 5.01}}, "run_times": ["r²SCAN+rVV10 relaxation, perturbation theory with a field and Allen–Feldman sums in our DFT code (101 atoms): 900 s on 16 vCPUs (AMD EPYC)."]}